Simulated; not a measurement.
{"formula": "TlGa3I4", "space_group": "Cmmm", "property": "Bader charges", "method": {"name": "r²SCAN+rVV10, with Bader's analysis of the density", "program": "our DFT code", "known_error": "In our tests on over 100 crystals, our DFT code's and VASP's mean charges of an element differed by 0.01 e in the median, and by about 0.3 e at most, in perchlorates, where our DFT code's match a calculation with all the electrons."}, "notes": ["A Bader charge is not an oxidation state: in a salt it's usually smaller, and in an alloy it also counts how the atoms share the space.", "Our own script averages the atoms' charges, and gives any maximum of the density on a bond between two like atoms of a non-metal or metalloid to those atoms.", "The values leave out spin–orbit coupling.", "The remaining notes are on the crystal's structure and ground state.", "Without spin–orbit coupling, the gap in r²SCAN+rVV10 of a halide of Tl or Pb is typically about 10% too narrow.", "With spin–orbit coupling a gap in r²SCAN+rVV10 is usually too narrow, so it needn't be nearer the real one than the gap without."], "structure": {"cell": {"a": 9.4, "b": 13.246, "c": 4.665}, "sites": [["Tl", "2a", 0, 0, 0], ["Ga", "2b", 0.5, 0, 0], ["Ga", "4f", 0.25, 0.25, 0.5], ["I", "4h", 0.264, 0, 0.5], ["I", "4i", 0, 0.2568, 0]], "relaxed_in": "r²SCAN+rVV10", "starting_structure": "a calculated one from the Alexandria database"}, "values": {"mean_charges_e": {"Tl": 0.55, "Ga": 0.56, "I": -0.56}, "mean_basin_volumes_Å3": {"Tl": 32.0, "Ga": 24.9, "I": 45.9}}, "ground_state": {"method": "r²SCAN+rVV10", "program": "our DFT code", "energy_above_hull_meV_per_atom": 126, "magnetic_order": "none"}, "run_times": {"this_property": ["Our DFT code, r²SCAN+rVV10 single point with Bader charges (8 atoms, 120 k-points): 37 s on 4 vCPUs (Intel Xeon)."]}}